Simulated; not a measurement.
{"molecule": "TiF(OH)", "what": "How fluoro(hydroxo)titanium ionises, takes up an electron and breaks into ions, in the gas", "formula": "HFOTi", "ligands": {"OH": "hydroxo"}, "about": "Each species is calculated as one molecule in vacuum, in its lowest form found. Molecules are chosen to fill series, and some have never been made.", "series": ["The ions of MF(OH), in the gas", "The ions of Ti(OH)X, in the gas", "The ions of TiFX, in the gas", "The ions of TiFₙ(OH), in the gas", "The ions of TiF₂₋ₙ(OH)ₙ, in the gas", "The ions of TiF(OH)ₙ, in the gas", "Ions by the loss of F from MF(OH), in the gas", "Ions by the loss of X from Ti(OH)X, in the gas", "Ions by the loss of F from TiFX, in the gas", "Ions by the loss of F from TiFₙ(OH), in the gas", "Ions by the loss of F from TiF(OH)ₙ, in the gas", "Ions by the loss of OH from MF(OH), in the gas", "Ions by the loss of OH from Ti(OH)X, in the gas", "Ions by the loss of X from TiFX, in the gas", "Ions by the loss of OH from TiFₙ(OH), in the gas", "Ions by the loss of OH from TiF(OH)ₙ, in the gas"], "method": {"program": "PySCF 2.15.1, with density fitting. Our own code converges most of its orbitals, by direct minimisation, moves the atoms, and does some of its sums in a faster order.", "structures": "Relaxed in ωB97X-D3(BJ) and def2-TZVP (def2-SVP on C and H past 12 atoms), with core potentials beyond Kr, and with diffuse s and p functions for an anion. Differences of its forces gave the harmonic vibrations. Hirshfeld's charges and spins rest on spherical, spin-restricted Hartree–Fock atoms in their ground configurations, with fractional fillings.", "search": "A neutral's shapes, conformers and spins were searched with the learned potential OrbMol-v2, and then with DFT. Each ion was relaxed in its likely spins, first in def2-SVP, from the neutral's structure, from forms that the potential proposed and, with up to 8 atoms, from stretched and bent ones. It's the lowest form that any start reached, even if its bonds changed. Other isomers weren't searched for, and may lie lower.", "energies": "Differences of single points on those structures, with all electrons and scalar relativity (X2C), in x2c-TZVPPall with diffuse s, p and d functions (on H, x2c-TZVPall with a diffuse s). Each electronic state is the lowest found in ωB97X-D3(BJ), and the other methods start from it. Open shells are unrestricted, and so is a singlet where that was found to lower it. The main method is ωB97M-V, whose VV10 term is added after convergence, and B2GP-PLYP is a double hybrid. Each species has the spin that is lowest in ωB97M-V, unless all three other functionals put another lower. PBE0, and r²SCAN more so, tend to spread a hole or an extra electron too widely, which makes such ions too stable. An anion counts only if it holds its electron, in ωB97M-V and at its own structure, since the energy of one that doesn't depends on the basis.", "CCSD(T)": "On BHandHLYP's determinant of the same state, in x2c-QZVPPall with diffuse s to f functions (on H, x2c-TZVPPall with diffuse s and p). The empty orbitals are cut to the natural ones with fillings over about 10⁻⁴, and MP2 adds the rest. The valence is correlated, with the outer core of groups 1 to 12 and the filled d shell of groups 13 and 14. It isn't extrapolated to a complete basis.", "shared_terms": "Every method's value includes the same spin–orbit shift, from two-component X2C with Boettger's screening, in a split-valence basis, with 30% exact and 70% non-collinear Slater exchange, whose spin part is scaled where a transition metal's spin would otherwise change. In tests that scaling itself lowered a state by up to 0.14 eV (2% of an ionisation energy), and which states had it isn't recorded. The shift can also miss much of a degenerate level's lowering, which matters most in small radicals of heavy metals. Adiabatic values and thresholds are for 0 K, with the same unscaled zero-point energies. Vertical ones have none. An affinity is positive where the anion lies below the neutral.", "neutrals_whose_search_was_refined_in_PBE0-D3(BJ)_in_dft": ["Ti(OH)", "TiF", "OH"]}, "checks_against_measurements": ["On 24 measured vertical ionisation energies of transition metals' compounds (d⁰ and d¹⁰ halides and oxides, metallocenes and two carbonyls), ωB97M-V is off by a mean of 0.22 eV (2.3%), which passes the limit of 5% that was set beforehand, as do its trends. It had no case like this one, so this counts as unchecked.", "On 23 measured adiabatic ionisation energies of transition metals' compounds (small oxides, carbonyls, Cp compounds and three monofluorides), ωB97M-V is off by a mean of 0.22 eV (2.9%), which passes the limit of 5% that was set beforehand, as do its trends. It had no case like this one, so this counts as unchecked.", "On 36 measured adiabatic electron affinities of transition metals' compounds (mostly oxides and carbonyls, with only two halides), ωB97M-V is off by a mean of 0.20 eV (9.8%), which passes the limit of 12% that was set beforehand, as do its trends. It had no case like this one, so this counts as unchecked.", "On 14 measured vertical detachment energies (two thirds of them of metal halides' closed-shell anions), ωB97M-V is off by a mean of 0.13 eV (2.7%), but that is too few to judge. It gave no value for 1 more. Its mean signed error is -2.0%, and its largest is 0.22 eV. Its differences between related molecules are 17% off, and 5 of the 5 that are clearly not zero have the right sign. The other methods' mean errors are PBE0-D3(BJ) 11.1% on 14, r²SCAN-D4 15.0% on 14, B2GP-PLYP-D3(BJ) 5.4% on 14, CCSD(T) 1.2% on 14.", "On 16 measured thresholds of dissociative ionisation (of halomethanes, three hydrides and three carbonyls), ωB97M-V is off by a mean of 0.25 eV (2.1%), which passes the limit of 3% that was set beforehand, as do its trends. It had no case like this one, so this counts as unchecked.", "Vertical affinities and the other thresholds have no check of their own."], "check_of_the_search": "120 of these molecules, of up to 25 atoms, were drawn at random and calculated again from other starts, with twice the search. Of 63 main-group ones, 59 kept their ionisation energies and adiabatic affinity within 0.05 eV (about 0.5% of an ionisation energy), and in 1 a value changed by over 0.2 eV or only one search found the ion. Of 57 with a transition metal, 54 kept their ionisation energies and adiabatic affinity within 0.05 eV (about 0.5% of an ionisation energy), and in none a value changed by over 0.2 eV or only one search found the ion.", "check_in_a_second_code": "Psi4 1.11 repeated ωB97M-V's single points for 56 small molecules drawn at random, from its own first guess and with no search for the electronic state. Of 99 adiabatic ionisation energies and affinities, 88 agree within 0.02 eV (about 0.2% of an ionisation energy, or 1% of an affinity), and 9 differ by over 0.1 eV. In 8 of those Psi4's total energies are the higher, as they would be if it stopped in a higher state. The median difference is 0.3 meV. ", "doubts": ["Some of these results are doubtful; see the notes after them."], "ionisation": {"vertical_ionisation_energy": {"eV": {"ωB97M-V": 7.44, "PBE0-D3(BJ)": 7.51, "r²SCAN-D4": 7.48, "B2GP-PLYP-D3(BJ)": 7.47, "CCSD(T)": 7.49}, "agreement": "They agree on its sign, and span 0.07 eV (1% of ωB97M-V's).", "of_which_eV": {"spin–orbit": 0.0}}, "adiabatic_ionisation_energy": {"eV": {"ωB97M-V": 7.25, "PBE0-D3(BJ)": 7.3, "r²SCAN-D4": 7.3, "B2GP-PLYP-D3(BJ)": 7.3, "CCSD(T)": 7.31}, "agreement": "They agree on its sign, and span 0.06 eV (1% of ωB97M-V's).", "of_which_eV": {"zero-point": 0.02, "spin–orbit": 0.0}}, "the_ion's_relaxation_from_the_neutral's_structure_in_ωB97M-V_eV": -0.21, "the_orbital_that_is_emptied_in_ωB97M-V": {"percent_on": {"Ti 4s": 50, "Ti 3d": 44}, "rms_radius_Å": 1.6, "without_that_electron_it_is_a": "doublet"}}, "attachment": {"vertical_electron_affinity": {"eV": {"ωB97M-V": 0.69, "PBE0-D3(BJ)": 0.54, "r²SCAN-D4": 0.5, "B2GP-PLYP-D3(BJ)": 0.54, "CCSD(T)": 0.74}, "agreement": "They agree on its sign, and span 0.24 eV (35% of ωB97M-V's).", "of_which_eV": {"spin–orbit": 0.0}}, "adiabatic_electron_affinity": {"eV": {"ωB97M-V": 0.77, "PBE0-D3(BJ)": 0.56, "r²SCAN-D4": 0.53, "B2GP-PLYP-D3(BJ)": 0.63, "CCSD(T)": 0.79}, "agreement": "They agree on its sign, and span 0.26 eV (34% of ωB97M-V's).", "of_which_eV": {"zero-point": 0.03, "spin–orbit": 0.0}}, "anion's_vertical_detachment_energy": {"eV": {"ωB97M-V": 0.78, "PBE0-D3(BJ)": 0.59, "r²SCAN-D4": 0.57, "B2GP-PLYP-D3(BJ)": 0.63, "CCSD(T)": 0.8}, "agreement": "They agree on its sign, and span 0.23 eV (29% of ωB97M-V's).", "of_which_eV": {"spin–orbit": 0.0}}, "the_ion's_relaxation_from_the_neutral's_structure_in_ωB97M-V_eV": -0.05, "the_extra_electron's_orbital_in_the_relaxed_anion_in_ωB97M-V": {"percent_on": {"Ti 4s": 66, "Ti 3d": 27, "beyond the free atoms' filled and partly filled shells": 7}, "rms_radius_Å": 2.4, "without_that_electron_it_is_a": "triplet"}}, "breaking": {"a_threshold_is": "The least energy that an electron has to bring, for two parts at rest in their lowest forms. An ion can appear later than that, since no barrier or rate of breaking is calculated, and attachment happens only at the molecule's resonances, which aren't calculated either. A negative threshold means that the step gives out energy. To break a bond into neutrals or an ion pair, an electron usually has to excite the molecule first, which can take several eV more than the energy given. Only the breaks that are listed were calculated, and another, such as one within a ligand or the loss of H2 or HX, may need less.", "breaks": [{"parts": [{"species": "Ti(OH)", "name": "hydroxotitanium", "spins": {"Ti(OH)": "quartet", "Ti(OH)⁺": "triplet", "Ti(OH)⁻": "triplet"}, "in_ωB97M-V_eV": {"adiabatic ionisation energy": 6.35, "adiabatic electron affinity": 0.8}}, {"species": "F", "name": "fluorine atom", "spins": {"F": "doublet", "F⁺": "triplet", "F⁻": "singlet"}, "in_ωB97M-V_eV": {"adiabatic ionisation energy": 17.43, "adiabatic electron affinity": 3.34}}], "thresholds": [{"bond dissociation energy at 0 K": "TiF(OH) → Ti(OH) + F", "eV": {"ωB97M-V": 6.57, "PBE0-D3(BJ)": 6.43, "r²SCAN-D4": 6.6, "B2GP-PLYP-D3(BJ)": 6.66, "CCSD(T)": 6.78}, "agreement": "They agree on its sign, and span 0.35 eV (5% of ωB97M-V's).", "of_which_eV": {"zero-point": -0.08, "spin–orbit": 0.0}}, {"dissociative ionisation": "e⁻ + TiF(OH) → Ti(OH)⁺ + F + 2 e⁻", "eV": {"ωB97M-V": 12.91, "PBE0-D3(BJ)": 12.87, "r²SCAN-D4": 13.03, "B2GP-PLYP-D3(BJ)": 13.08, "CCSD(T)": 13.26}, "agreement": "They agree on its sign, and span 0.39 eV (3% of ωB97M-V's).", "of_which_eV": {"zero-point": -0.08, "spin–orbit": 0.0}, "dissociation_energy_of_TiF(OH)⁺_into_these_in_ωB97M-V_eV": 5.66}, {"dissociative ionisation": "e⁻ + TiF(OH) → Ti(OH) + F⁺ + 2 e⁻", "eV": {"ωB97M-V": 24.0, "PBE0-D3(BJ)": 23.86, "r²SCAN-D4": 24.12, "B2GP-PLYP-D3(BJ)": 24.03, "CCSD(T)": 24.11}, "agreement": "They agree on its sign, and span 0.26 eV (1% of ωB97M-V's).", "of_which_eV": {"zero-point": -0.08, "spin–orbit": 0.0}, "dissociation_energy_of_TiF(OH)⁺_into_these_in_ωB97M-V_eV": 16.75}, {"dissociative attachment": "e⁻ + TiF(OH) → Ti(OH)⁻ + F", "eV": {"ωB97M-V": 5.77, "PBE0-D3(BJ)": 5.79, "r²SCAN-D4": 6.02, "B2GP-PLYP-D3(BJ)": 5.91, "CCSD(T)": 5.87}, "agreement": "They agree on its sign, and span 0.25 eV (4% of ωB97M-V's).", "of_which_eV": {"zero-point": -0.09, "spin–orbit": 0.0}, "dissociation_energy_of_TiF(OH)⁻_into_these_in_ωB97M-V_eV": 6.53}, {"dissociative attachment": "e⁻ + TiF(OH) → Ti(OH) + F⁻", "eV": {"ωB97M-V": 3.23, "PBE0-D3(BJ)": 3.21, "r²SCAN-D4": 3.31, "B2GP-PLYP-D3(BJ)": 3.3, "CCSD(T)": 3.44}, "agreement": "They agree on its sign, and span 0.23 eV (7% of ωB97M-V's).", "of_which_eV": {"zero-point": -0.08, "spin–orbit": 0.0}, "dissociation_energy_of_TiF(OH)⁻_into_these_in_ωB97M-V_eV": 4.0}, {"ion pair": "e⁻ + TiF(OH) → Ti(OH)⁺ + F⁻ + e⁻", "eV": {"ωB97M-V": 9.58, "PBE0-D3(BJ)": 9.65, "r²SCAN-D4": 9.74, "B2GP-PLYP-D3(BJ)": 9.73, "CCSD(T)": 9.91}, "agreement": "They agree on its sign, and span 0.33 eV (3% of ωB97M-V's).", "of_which_eV": {"zero-point": -0.08, "spin–orbit": 0.0}}]}, {"parts": [{"species": "TiF", "name": "titanium monofluoride", "spins": {"TiF": "quartet", "TiF⁺": "triplet", "TiF⁻": "triplet"}, "in_ωB97M-V_eV": {"adiabatic ionisation energy": 6.82, "adiabatic electron affinity": 0.97}}, {"species": "OH", "name": "hydroxyl radical", "spins": {"OH": "doublet", "OH⁺": "triplet", "OH⁻": "singlet"}, "in_ωB97M-V_eV": {"adiabatic ionisation energy": 12.98, "adiabatic electron affinity": 1.7}}], "thresholds": [{"bond dissociation energy at 0 K": "TiF(OH) → TiF + OH", "eV": {"ωB97M-V": 5.19, "PBE0-D3(BJ)": 5.07, "r²SCAN-D4": 5.17, "B2GP-PLYP-D3(BJ)": 5.31, "CCSD(T)": 5.45}, "agreement": "They agree on its sign, and span 0.38 eV (7% of ωB97M-V's).", "of_which_eV": {"zero-point": -0.12, "spin–orbit": 0.0}}, {"dissociative ionisation": "e⁻ + TiF(OH) → TiF⁺ + OH + 2 e⁻", "eV": {"ωB97M-V": 12.02, "PBE0-D3(BJ)": 12.08, "r²SCAN-D4": 12.31, "B2GP-PLYP-D3(BJ)": 12.2, "CCSD(T)": 12.37}, "agreement": "They agree on its sign, and span 0.35 eV (3% of ωB97M-V's).", "of_which_eV": {"zero-point": -0.11, "spin–orbit": 0.0}, "dissociation_energy_of_TiF(OH)⁺_into_these_in_ωB97M-V_eV": 4.77}, {"dissociative ionisation": "e⁻ + TiF(OH) → TiF + OH⁺ + 2 e⁻", "eV": {"ωB97M-V": 18.17, "PBE0-D3(BJ)": 18.03, "r²SCAN-D4": 18.16, "B2GP-PLYP-D3(BJ)": 18.24, "CCSD(T)": 18.37}, "agreement": "They agree on its sign, and span 0.34 eV (2% of ωB97M-V's).", "of_which_eV": {"zero-point": -0.16, "spin–orbit": 0.0}, "dissociation_energy_of_TiF(OH)⁺_into_these_in_ωB97M-V_eV": 10.92}, {"dissociative attachment": "e⁻ + TiF(OH) → TiF⁻ + OH", "eV": {"ωB97M-V": 4.23, "PBE0-D3(BJ)": 4.27, "r²SCAN-D4": 4.45, "B2GP-PLYP-D3(BJ)": 4.39, "CCSD(T)": 4.36}, "agreement": "They agree on its sign, and span 0.22 eV (5% of ωB97M-V's).", "of_which_eV": {"zero-point": -0.12, "spin–orbit": 0.0}, "dissociation_energy_of_TiF(OH)⁻_into_these_in_ωB97M-V_eV": 4.99}, {"dissociative attachment": "e⁻ + TiF(OH) → TiF + OH⁻", "eV": {"ωB97M-V": 3.49, "PBE0-D3(BJ)": 3.5, "r²SCAN-D4": 3.56, "B2GP-PLYP-D3(BJ)": 3.57, "CCSD(T)": 3.67}, "agreement": "They agree on its sign, and span 0.18 eV (5% of ωB97M-V's).", "of_which_eV": {"zero-point": -0.12, "spin–orbit": 0.0}, "dissociation_energy_of_TiF(OH)⁻_into_these_in_ωB97M-V_eV": 4.26}, {"ion pair": "e⁻ + TiF(OH) → TiF⁺ + OH⁻ + e⁻", "eV": {"ωB97M-V": 10.31, "PBE0-D3(BJ)": 10.5, "r²SCAN-D4": 10.69, "B2GP-PLYP-D3(BJ)": 10.46, "CCSD(T)": 10.59}, "agreement": "They agree on its sign, and span 0.38 eV (4% of ωB97M-V's).", "of_which_eV": {"zero-point": -0.11, "spin–orbit": 0.0}}]}], "notes": ["In ωB97M-V the lowest dissociative ionisation here is e⁻ + TiF(OH) → TiF⁺ + OH + 2 e⁻, at 12.02 eV. It's the lowest in the other methods too.", "In ωB97M-V the lowest dissociative attachment here is e⁻ + TiF(OH) → Ti(OH) + F⁻, at 3.23 eV. It's the lowest in the other methods too."]}, "structures": [{"species": "TiF(OH)", "spin": "triplet", "⟨S²⟩_in_ωB97M-V": 2.0, "spins_relaxed": ["singlet", "triplet"], "electronic_energies_of_other_low_spins_over_this_one_eV": {"singlet": {"ωB97M-V": 0.32, "PBE0-D3(BJ)": 0.48, "r²SCAN-D4": 0.6, "B2GP-PLYP-D3(BJ)": 0.39, "note": "This is a mixture of spins (⟨S²⟩ is 1.00 in ωB97M-V), so the pure singlet's gap may differ much. It's probably about twice as large."}}, "starts_relaxed": {"by the learned potential": 50, "by DFT": 10}, "in_ωB97X-D3(BJ)": {"parts": [{"part": "Ti", "count": 1, "Hirshfeld_charge_e": 0.55, "Hirshfeld_spin": 1.97}, {"part": "F", "count": 1, "distances_Å": {"Ti–F": 1.825}, "Hirshfeld_charge_e": -0.32, "Hirshfeld_spin": 0.01}, {"part": "OH", "count": 1, "distances_Å": {"Ti–O": 1.814}, "Hirshfeld_charge_e": -0.23, "Hirshfeld_spin": 0.02}], "angles_degrees": {"F–Ti–O": [152]}, "zero_point_energy_eV": 0.392, "harmonic_wavenumbers_cm⁻¹": "88 409 436 625 765 3997", "atoms_Å": "Ti 0.000 0.000 0.000; F -1.598 0.598 -0.649; O 1.302 -1.253 0.157; H 1.824 -2.047 0.078"}}, {"species": "TiF(OH)⁺", "spin": "doublet", "⟨S²⟩_in_ωB97M-V": 0.75, "starts_relaxed": {"by the learned potential": 24, "by DFT": 6}, "in_ωB97X-D3(BJ)": {"parts": [{"part": "Ti", "count": 1, "Hirshfeld_charge_e": 1.24, "Hirshfeld_spin": 1.0}, {"part": "F", "count": 1, "distances_Å": {"Ti–F": 1.74}, "Hirshfeld_charge_e": -0.19, "Hirshfeld_spin": 0.0}, {"part": "OH", "count": 1, "distances_Å": {"Ti–O": 1.738}, "Hirshfeld_charge_e": -0.04, "Hirshfeld_spin": -0.01}], "angles_degrees": {"F–Ti–O": [139]}, "zero_point_energy_eV": 0.414, "harmonic_wavenumbers_cm⁻¹": "132 496 504 786 901 3852", "atoms_Å": "Ti 0.000 0.000 0.000; F -1.694 0.355 -0.176; O 1.067 -1.372 0.008; H 1.383 -2.283 -0.037"}}, {"species": "TiF(OH)⁻", "spin": "doublet", "⟨S²⟩_in_ωB97M-V": 0.77, "spins_relaxed": ["doublet", "quartet"], "electronic_energies_of_other_low_spins_over_this_one_eV": {"quartet": {"ωB97M-V": 0.48, "PBE0-D3(BJ)": 0.16, "r²SCAN-D4": 0.14, "B2GP-PLYP-D3(BJ)": 0.46}}, "starts_relaxed": {"by the learned potential": 40, "by DFT": 12}, "in_ωB97X-D3(BJ)": {"parts": [{"part": "Ti", "count": 1, "Hirshfeld_charge_e": -0.29, "Hirshfeld_spin": 1.01}, {"part": "F", "count": 1, "distances_Å": {"Ti–F": 1.864}, "Hirshfeld_charge_e": -0.38, "Hirshfeld_spin": 0.0}, {"part": "OH", "count": 1, "distances_Å": {"Ti–O": 1.848}, "Hirshfeld_charge_e": -0.33, "Hirshfeld_spin": -0.01}], "angles_degrees": {"F–Ti–O": [177]}, "zero_point_energy_eV": 0.362, "harmonic_wavenumbers_cm⁻¹": "15i 273 278 552 678 4054", "atoms_Å": "Ti 0.000 0.000 0.000; F -1.470 1.104 -0.308; O 1.426 -1.147 0.253; H 2.140 -1.764 0.356"}}], "notes_on_the_results": {"doubts": ["ωB97M-V is 0.36 eV from CCSD(T) for e⁻ + TiF(OH) → TiF⁺ + OH + 2 e⁻, so the main value is unsure.", "In the reference determinant of B2GP-PLYP-D3(BJ), TiF(OH)⁻ is a mixture of spins (⟨S²⟩ is 1.01, against 0.75 for a pure doublet), which makes B2GP-PLYP-D3(BJ) less sure.", "The doublet of Ti(OH) lies too close to its quartet to be sure of its spin.", "In PBE0-D3(BJ) and r²SCAN-D4, Ti(OH)⁺ slid away from the electronic state that it started in.", "In the reference determinant of B2GP-PLYP-D3(BJ), TiF(OH)⁻ at the neutral's structure is a mixture of spins (⟨S²⟩ is 1.10, against 0.75 for a pure doublet), which makes B2GP-PLYP-D3(BJ) less sure."]}, "run_times": ["search over shapes, conformers and spins, with the learned potential OrbMol-v2 (4 atoms): 24 s on 4 vCPUs (AMD EPYC).", "ωB97X-D3(BJ) relaxations of a neutral species, with its vibrations, and its single points in four functionals and with spin–orbit coupling, and its ions at that structure, its Hartree–Fock orbitals and its dipole in small fields, in PySCF, 5 runs (1 to 4 atoms): 14 to 471 s each on 4 vCPUs (AMD EPYC).", "CCSD(T) in a quadruple-zeta basis, in PySCF, 3 runs (4 atoms): 98 to 602 s each on 8 vCPUs (AMD EPYC, Intel Xeon).", "search over the ions' shapes, conformers and spins, with the learned potential OrbMol-v2, 2 runs (3 to 4 atoms): 21 to 28 s each on 4 vCPUs (AMD EPYC).", "ωB97X-D3(BJ) relaxations of a cation, with its vibrations, and its single points in four functionals and with spin–orbit coupling, in PySCF, 5 runs (1 to 4 atoms): 10 to 224 s each on 4 vCPUs (AMD EPYC).", "ωB97X-D3(BJ) relaxations of an anion, with its vibrations, and its single points in four functionals and with spin–orbit coupling, in PySCF, 5 runs (1 to 4 atoms): 13 to 438 s each on 4 vCPUs (AMD EPYC).", "CCSD(T) in a quadruple-zeta basis, in PySCF, 12 runs (1 to 3 atoms): 7 to 169 s each on 4 vCPUs (AMD EPYC, Intel Xeon)."]}